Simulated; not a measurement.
{"formula": "Hf3CuSi3", "space_group": "C2/m", "property": "optical response and colour of a metal", "method": {"name": "r²SCAN", "program": "dft", "known_error": "In our tests on 21 metals, its reflectance near 633 nm missed the measured one by 4 percentage points in the median, but by 19 to 28 in copper, TiN and AuAl₂, and in an earlier test by 38 in VN."}, "notes": ["The spectrum is that of independent particles, without local fields or spin–orbit coupling. The free electrons' damping isn't calculated, but taken as 0.1 eV. The transitions between bands are smeared by 0.1 eV, and their lifetimes, which would smooth peaks and dips, are left out.", "A reflectance is a flat surface's at normal incidence, and the colour is that of its mirror reflection in daylight. They and ε are means over polarisations. The film is free-standing and has that mean ε, and the sunlight is AM1.5G. The sphere is far smaller than the wavelength, and a value for a range is a mean over photon energy.", "The lowest plasmon is taken as the first energy at which ε₁ rises through zero with an ε₂ under 2, or under 5 if that zero is sharp. The strongest peak of energy loss can lie far higher. Over 8 eV ε₁ often grazes zero, so the plasmon can be many eV wide, and another zero could have counted. Its energy hasn't been tested against measurement."], "structure": {"cell": {"a": 9.855, "b": 3.778, "c": 12.872, "beta": 109.85}, "sites": [["Hf", "4i", 0.0146, 0, 0.3762], ["Hf", "4i", 0.1109, 0, 0.9228], ["Hf", "4i", 0.2479, 0, 0.2268], ["Cu", "4i", 0.268, 0, 0.6081], ["Si", "4i", 0.3677, 0, 0.4558], ["Si", "4i", 0.3862, 0, 0.9237], ["Si", "4i", 0.4717, 0, 0.7704]], "relaxed_in": "r²SCAN", "starting_structure": "a calculated one from the Alexandria database"}, "values": {"unscreened_plasma_energy_of_free_electrons_eV": 3.1, "least_unscreened_plasma_energy_over_polarisations_eV": 2.81, "polarisation_of_plasmon_and_onset": "in the direction in which the crystal conducts best", "lowest_plasmon_eV": 18.73, "interband_onset_eV": null, "reflectance_percent": {"450 nm": 45, "550 nm": 49, "633 nm": 53, "650 nm": 53}, "permittivity_at_633_nm": {"ε1": 3.8, "ε2": 22}, "interband_ε2": {"0.5 eV": 45, "0.75 eV": 36, "1 eV": 32, "1.25 eV": 27, "1.5 eV": 25, "2 eV": 21, "3 eV": 15, "5 eV": 11}, "colour_CIELAB": {"L*": 76, "a*": 1, "b*": 5, "C*": 5}, "sunlight_absorbed_by_an_opaque_piece_percent": 47, "daylight_through_a_10_nm_film_percent": 24, "width_of_hyperbolic_range_eV": 0.0, "absorption_of_a_small_sphere_in_water_um2_per_um3": {"400 to 700 nm": 13, "700 to 1350 nm": 4.8}, "mean_interband_ε2_from_800_to_2500_nm": 32}, "ground_state": {"method": "r²SCAN", "program": "dft", "energy_above_hull_meV_per_atom": 9, "magnetic_order": "none"}, "notes_on_the_results": {"notes": ["The free electrons' plasma energy is 3.10 eV (3.5 at 28° from c, 2.9 at 47° from a and 2.8 along b). The plasmon is given for light polarised in the direction in which the crystal conducts best. That polarisation's ε₁ first rises through zero at 0.76 eV, but with an ε₂ of 40 that is too damped to count as a plasmon. The lowest zero that is sharp, or has little loss, is the plasmon at 18.73 eV.", "For light polarised in the direction in which the crystal conducts best, the ε₂ of the transitions between bands is already over 1 at 0.3 eV, the lowest energy that is looked at, so no onset is given. A clear window, in which it stays under 1 just above the plasmon, is looked for only where the plasmon lies under 5 eV.", "At 633 nm, depending on the polarisation, the reflectance runs from 50 to 55%, a contrast of 5 points.", "The absorption of a small sphere of it in water has no strong, clear peak between 0.5 and 5 eV, but rises to 43 μm² per μm³ by 5 eV. The sphere's plasmon needs ε₁ near −3.5 and a small ε₂.", "From 4.42 eV to 5.74 eV, ε₁ is negative for one polarisation and positive for another, and that is the widest of several such stretches. But to count as hyperbolic it has to be larger in size than ε₂ in both, and no such range is 0.05 eV wide. Within that stretch it comes nearest at 5.00 eV, where ε is −1.1 + 11i along b and 1.7 + 11i at 6° from a."]}, "run_times": {"this_property": ["r²SCAN single point with independent-particle optics (14 atoms, 288 k-points, 144-point k-mesh for the optics, 208 bands, k·p interpolation between the k-points): 78 s on 16 vCPUs (AMD EPYC)."]}}